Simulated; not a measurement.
{"formula": "LaAg3Al2", "space_group": "P6/mmm", "property": "plasma frequency and Fermi velocity", "method": {"name": "r²SCAN", "program": "The DFT code and BoltzTraP2 26.3.1", "known_error": "In our tests on 28 metals, its plasma frequencies missed the measured ones by 13% in the median and were mostly too high, most of all in the magnets Fe and FeSn, at 1.7 and 2.6 times the measured."}, "notes": ["BoltzTraP2 interpolated the bands from 360 irreducible k-points. The sums over the Fermi surface are at 300 K, without spin–orbit coupling. The plasma frequency is Drude's, unscreened. All electrons are taken to have one mean free path λ, which isn't calculated. Correlations that make electrons heavier are left out.", "The remaining notes are on the crystal's structure and ground state.", "A real form can lie above another if it is made at high pressure or temperature. DFT can also misrank two forms, as r²SCAN puts rutile above anatase, and hcp Co above bcc."], "structure": {"cell": {"a": 5.754, "c": 4.239}, "sites": [["La", "1a", 0, 0, 0], ["Ag", "3g", 0.5, 0, 0.5], ["Al", "2c", "1/3", "2/3", 0]], "relaxed_in": "r²SCAN", "starting_structure": "a calculated one from the Materials Project"}, "values": {"plasma_frequency_eV": 4.46, "rms_fermi_velocity_1e5_m_per_s": 5.49, "resistivity_times_mean_free_path_1e-16_ohm_m2": 14.4, "lowest_plasma_frequency_eV": 4.01, "highest_plasma_frequency_eV": 5.25, "resistivity_times_mean_free_path_along_best_axis_1e-16_ohm_m2": 11.2, "resistivity_times_mean_free_path_along_worst_axis_1e-16_ohm_m2": 16.8}, "ground_state": {"method": "r²SCAN", "program": "dft", "energy_above_hull_meV_per_atom": 85, "magnetic_order": "none"}, "notes_on_the_results": {"notes": ["The plasma frequency is 4.01 eV in the ab plane and 5.25 along c, with a root mean square of 4.46.", "The resistivity times λ is 16.8 × 10⁻¹⁶ Ω m² in the ab plane and 11.2 along c, with a harmonic mean of 14.4.", "The remaining notes are on the crystal's structure and ground state.", "The crystal lies 85 meV per atom above another structure of this formula, one from the Materials Project in space group Cmmm."]}, "run_times": {"this_property": ["r²SCAN single point with band energies, 2 runs (6 atoms, 441 k-points): 9 s (bands at 60 k-points) and 14 s (bands at 171 k-points) on 4 vCPUs (AMD EPYC).", "r²SCAN single point with band energies, 3 runs (6 atoms, 441 k-points): from 5 s (bands at 320 k-points) to 7 s (bands at 360 k-points) on 16 vCPUs (AMD EPYC), summing to 18 s.", "BoltzTraP2, band interpolation and Boltzmann transport, 3 runs (6 atoms, 5 bands): from 6 s (60 irreducible k-points) to 13 s (360 irreducible k-points) on 4 vCPUs (AMD EPYC), summing to 25 s.", "Together these used 8.0 vCPU-minutes."]}}